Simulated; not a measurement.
{"formula": "Ba7Fe(BO3)6", "space_group": "R-3", "property": "relaxed structure and formation energy", "method": {"name": "r²SCAN+U (U = 2.5 eV on Fe)", "program": "dft", "known_error": "On oxides and halides with a U in our tests, it missed measured formation enthalpies by 0.03 eV per atom and volumes by 1% on average. Its competing phases and elements may have used any of our builds. Put on one zero, their energies agreed within 0.13 meV per atom in nine of ten, but about one magnetic run in fifty ended in another state."}, "notes": ["A learned potential took the relaxation's first steps, and DFT finished it. No distortion of lower symmetry was looked for, except any that an order of spins or orbitals brings, so the crystal may be unstable against one.", "The hull is built from a list of measured and predicted phases of these elements, in the same method. Most of those were relaxed by a learned potential and then loosely by DFT, which in a few left the potential's cell as it was.", "The energies of the metals with a U, and of O₂, F₂ and Cl₂, each have a shift that is fitted to measured formation enthalpies.", "The states at the Fermi level are averaged over about 0.1 eV.", "A label such as Ba1 counts that element's sites, in the structure's order.", "The formation energy is relative to bcc Ba, Fe's fitted energy, α-rhombohedral B and O₂'s fitted energy.", "Our list of phases has no other structure of this formula, so none was compared.", "r²SCAN+U can choose the wrong magnetic order, or give one to a crystal that really has none."], "caution": "Some of these results are doubtful; see the notes after them.", "values": {"formation_energy_eV_per_atom": -2.924, "energy_above_hull_meV_per_atom": 5, "band_gap_eV": 0.0, "states_at_fermi_level_per_eV_per_atom": 0.38, "unenhanced_sommerfeld_coefficient_mJ_per_K2_per_mol_of_atoms": 0.89, "density_g_per_cm3": 4.81, "volume_Å3_per_atom": 14.78, "magnetic_order": "ferromagnetic", "kind_of_order_is_decided_in_this_method": false, "net_moment_μB_per_formula_unit": 4.0, "dimensions_of_bonding": 3, "is_polar": false, "nearest_neighbours_Å": {"B–O": 1.37, "Fe–O": 2.04, "Ba–O": 2.64}, "neighbours": {"Ba1": "6 O at 2.65 Å [BaO₆ octahedron, angles 85 to 95°]", "Ba2": "9 O at 2.64 to 3.10 Å", "Fe": "6 O at 2.04 Å [FeO₆ octahedron, angles 85 to 95°]", "B": "3 O (2 at 1.37 and 1 at 1.40 Å)", "O1": "1 B at 1.37 Å and 4 Ba at 2.79 to 3.10 Å", "O2": "1 B at 1.40 Å, 1 Fe at 2.04 Å (B–O–Fe 141°) and 3 Ba (1 at 2.76, 1 at 2.86 and 1 at 3.06 Å)", "O3": "1 B at 1.37 Å and 3 Ba (1 at 2.64, 1 at 2.65 and 1 at 2.67 Å)"}, "shortest_distances_of_other_pairs_Å": {"Ba–B": 3.1, "Ba–Fe": 3.59}, "lowest_mixture_of_other_formulas": [{"formula": "Ba3Fe(BO3)3", "space_group": "R-3", "share_of_atoms": 0.5, "formation_energy_eV_per_atom": -2.862, "structure_is_by_analogy": true}, {"formula": "Ba3(BO3)2", "space_group": "C2/c", "share_of_atoms": 0.43, "formation_energy_eV_per_atom": -3.107, "structure_is_from": "our own calculations"}, {"formula": "BaB2O4", "space_group": "P2_1/c", "share_of_atoms": 0.055, "formation_energy_eV_per_atom": -2.987, "structure_is_from": "our own calculations"}, {"formula": "O2", "share_of_atoms": 0.016}], "energy_above_that_mixture_meV_per_atom": 5}, "structure": {"cell": {"a": 13.056, "c": 9.61}, "sites": [["Ba", "3a", 0, 0, 0], ["Ba", "18f", 0.0425, 0.471, 0.3013], ["Fe", "3b", 0, 0, 0.5], ["B", "18f", 0.059, 0.1914, 0.2531], ["O", "18f", 0.0072, 0.254, 0.2057], ["O", "18f", 0.0367, 0.1479, 0.3893], ["O", "18f", 0.0395, 0.8645, 0.1712]], "relaxed_in": "r²SCAN+U (U = 2.5 eV on Fe)", "before_relaxation": {"source": "a guess, made by putting other elements into another crystal's structure, and relaxing or resizing it with learned potentials", "space_group": "R-3", "cell": {"a": 13.097, "c": 9.606}, "sites": [["Ba", "3a", 0, 0, 0], ["Ba", "18f", 0.0408, 0.4691, 0.2994], ["Fe", "3b", 0, 0, 0.5], ["B", "18f", 0.0552, 0.1858, 0.2583], ["O", "18f", 0.0043, 0.2517, 0.2216], ["O", "18f", 0.0322, 0.1381, 0.3947], ["O", "18f", 0.0411, 0.8685, 0.1729]]}}, "notes_on_the_results": {"notes": ["Through its 6 O, Ba1 shares corners with 12 Ba (Ba–O–Ba 109 to 132°) and 6 B. Through its 9 O, Ba2 shares faces with 2 Ba and 1 Fe, edges with 5 Ba and 3 B, and corners with 6 Ba and 3 B. Through its 6 O, Fe shares faces with 6 Ba, and corners with 6 B. Through its 3 O, B shares edges with 3 Ba, and corners with 4 Ba and 1 Fe.", "The relaxed crystal is itself among the listed phases, one built by analogy with a form of Ba₇SnB₆O₁₈.", "The magnetic order is undecided, since the lowest states are too close to rank with confidence.", "The Fe ions lie on a symmetry axis and, by a rough count from the net moment, may have their d level partly filled. Uniform strains that split it led to no clearly lower state, but no run started from a Jahn–Teller distortion that alternates from ion to ion. So r²SCAN+U could have missed a gap that needs such a distortion, or an order of the orbitals or charges.", "Occupations of the d shells' natural orbitals, out of 1 for each spin, with U = 2.5 eV on Fe: Fe, majority 1.00 × 3, 0.98 × 2 and minority 0.25 × 2, 0.10 × 2, 0.07.", "The electrons with a U may settle in several states, and this is the lowest that a search found in this cell.", "Its Fermi level lies less than 0.1 eV below a gap of about 2.4 eV, with 1 hole between them for every 32 atoms. A functional without exact exchange, or a high symmetry, can spread out a carrier that the real crystal traps.", "The crystal comes out as a metal with its U, which suits insulators: a U favours moments, and an order of charges or orbitals that would open a gap can be missed."]}, "run_times": {"relaxation_and_ground_state": ["The learned potential PET-OMat, first guess at the structure, which DFT may not use (32 atoms): 11 s on 4 vCPUs (AMD EPYC).", "r²SCAN+U single point, 14 runs (spin-polarised): from 10 s (32 atoms, 3×3×3 k-mesh) to 82 s (128 atoms, 16 k-points, light settings) on 16 vCPUs (AMD EPYC), summing to 6.6 min.", "r²SCAN+U search for the lowest filling of the orbitals, 2 runs (32 atoms, 2×2×2 k-mesh, spin-polarised, light settings): 24 to 30 s each on 4 vCPUs (AMD EPYC).", "r²SCAN+U relaxation, 3 runs (32 atoms, spin-polarised): from 64 s (100 k-points, 6 steps) to 2.5 min (210 k-points, 2 steps) on 16 vCPUs (AMD EPYC), summing to 5.3 min.", "r²SCAN+U single point (32 atoms, 4×4×4 k-mesh, light settings): 16 s on 16 vCPUs (AMD EPYC).", "r²SCAN+U single point with band energies, 2 runs (32 atoms, 6×6×6 k-mesh, spin-polarised): 53 s (bands at 40 k-points) and 57 s (bands at 97 k-points) on 16 vCPUs (AMD EPYC).", "Together these used 3.8 vCPU-hours."]}}